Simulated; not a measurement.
{"formula": "Ca4BiAs2", "space_group": "I-42d", "property": "electric field gradients and quadrupole couplings", "method": {"name": "r²SCAN+rVV10", "program": "dft", "known_error": "In our tests on 74 crystals, 83 quadrupole couplings of various elements lay typically 10% from the measured ones, and within 25% four times in five, though small ones can be far off."}, "notes": ["The gradients are for atoms at rest. Vzz is the tensor's principal value of largest size. A coupling is the size of eQVzz/h, for the isotope's tabulated quadrupole moment Q (Stone, IAEA, INDC(NDS)-0833, 2021, and for Bi arXiv:2503.19488). The gradients are calculated with harder PAW data than usual, which can change the gradients at elements other than Bi by about a tenth.", "Spin–orbit coupling is left out, which can move the gradients at and beside Bi. In our tests it moved some heavy elements' by next to nothing, and Bi's in Bi₂Se₃ by over half."], "caution": "Some of these results are doubtful; see the notes after them.", "values": {"sites": {"Ca": {"Vzz_1e21_V_per_m2": -1.08, "asymmetry": 0.86, "isotope": "43Ca", "quadrupole_coupling_size_MHz": 1.06, "highest_NQR_line_MHz": 0.209}, "Bi": {"Vzz_1e21_V_per_m2": 14.6, "asymmetry": 0.0, "Vzz_axis": "along c", "isotope": "209Bi", "quadrupole_coupling_size_MHz": 149, "highest_NQR_line_MHz": 24.8}, "As": {"Vzz_1e21_V_per_m2": -6.31, "asymmetry": 0.27, "isotope": "75As", "quadrupole_coupling_size_MHz": 47.4, "highest_NQR_line_MHz": 24.0}}}, "structure": {"cell": {"a": 9.175, "c": 9.037}, "sites": [["Ca", "16e", 0.0741, 0.1721, 0.314], ["Bi", "4a", 0, 0, 0], ["As", "8d", 0.3722, 0.25, 0.125]], "relaxed_in": "r²SCAN+rVV10", "starting_structure": "a calculated one from the Alexandria database"}, "ground_state": {"method": "r²SCAN+rVV10", "program": "dft", "energy_above_hull_meV_per_atom": 57, "magnetic_order": "none"}, "notes_on_the_results": {"notes": ["By Löwdin's projections, Bi's p orbital along the axis of Vzz holds 1.32 electrons, and the two across it 1.36 each on average. These counts move charge from anions to cations, so they compare only between sites with like neighbours, and to about 0.03 electron. In our tests an imbalance of under 0.2 electron followed the gradient poorly.", "At Ca and As, a coarser mesh of k-points may change the gradient by up to a quarter, or by 0.04 × 10²¹ V/m² where it is small.", "Where the asymmetry is near 1, Vzz's sign and axis say little.", "The remaining notes are on the crystal's structure and ground state.", "Spin–orbit coupling takes the ground state's density of states at the Fermi level from 0.68 to 0.52 per eV per atom. So large a change may come from a sharp peak, and is then unreliable."]}, "run_times": {"this_property": ["r²SCAN+rVV10 single point with electric field gradients, 2 runs (14 atoms, 800 eV cutoff): 67 s (256 k-points) and 2.0 min (8×8×8 k-mesh) on 16 vCPUs (Intel Xeon).", "r²SCAN+rVV10 single point (14 atoms, 256 k-points): 37 s on 16 vCPUs (Intel Xeon).", "Together these used 59 vCPU-minutes."]}}